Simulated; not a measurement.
{"formula": "CaWO4", "space_group": "P2/c", "property": "orbital make-up of the electronic states", "method": {"name": "r²SCAN, with Löwdin's projections of the states", "program": "our DFT code", "known_error": "In our tests on 61 crystals, our DFT code and VASP agreed within 0.05 eV on a centre and 1 point on a share nine times in ten, but another choice of orbitals often changes a share by 10 to 60% of itself, and typically moves a centre by 0.1 eV, or by 0.3 for an early metal's d and 0.7 for a metal's p."}, "notes": ["Our DFT code projects the states on free atoms' orbitals, made orthogonal by Löwdin's method, and our own script averages over energy, so counts and shares are approximate.", "A shell's centre is the mean energy of the middle 80% of its filled states, over all its element's atoms, and its marks are the means around their 10% and 90% points. Its count includes its share of the bonds, so a formally empty shell has one too.", "What a shell has below the lowest energy that is counted, as in the 2s bands of N, O and F, is left out, so its count can be short.", "Energies are from the valence-band top, and states are counted down to −12 eV. A shell may have gaps between its marks, so its centre is a mean and needn't be a level. Weight in a distant band can pull a mark far out, and the centre too.", "The shares of the highest filled and the lowest empty state are means over any states that are degenerate with them. Those within 0.3 eV can differ, since a flatter band nearby can outweigh that state.", "The rest of the states lies in shells that aren't named, such as most elements' outer s, or in no orbital, as between the atoms. Most metals' empty p shells aren't projected on, so their neighbours' counts and shares take in part of that weight.", "The empty d shell of Ca is projected on for the shares, and not for the counts.", "The d shell of Ca is wide enough to take in part of the neighbours' states, so its weight in the filled states can be too high.", "These states are calculated without spin–orbit coupling, which would split W 5d.", "The remaining notes are on the crystal's structure and ground state.", "In a wide-gap oxide of Ti, V, Nb, Ta, Mo or W, the gap in r²SCAN is typically 0 to 15% below the measured edge of absorption, by our tests."], "caution": "The crystal's structure or ground state is in some doubt; see the notes after the results.", "values": {"filled_shells": {"W 5d": {"electrons_per_atom": 3.0, "centre_eV": -3.89, "lower_mark_eV": -4.9, "upper_mark_eV": -2.2}, "O 2p": {"electrons_per_atom": 4.9, "centre_eV": -2.12, "lower_mark_eV": -4.5, "upper_mark_eV": -0.4}}, "shares_within_0.3_eV_of_the_valence_band_top_percent": {"O 2p": 96, "Ca 3d": 2, "W 5d": 1, "the rest": 2}, "shares_within_0.3_eV_of_the_conduction_band_bottom_percent": {"W 5d": 68, "O 2p": 24, "Ca 3d": 4, "the rest": 4}, "shares_of_the_highest_filled_state_percent": {"O 2p": 96, "Ca 3d": 2, "the rest": 2}, "shares_of_the_lowest_empty_state_percent": {"W 5d": 68, "O 2p": 21, "Ca 3d": 7, "the rest": 3}}, "structure": {"cell": {"a": 5.161, "b": 5.713, "c": 5.189, "beta": 94.28}, "sites": [["Ca", "2e", 0, 0.2209, 0.25], ["W", "2f", 0.5, 0.6844, 0.25], ["O", "4g", 0.2647, 0.1157, 0.6121], ["O", "4g", 0.2901, 0.4169, 0.0164]], "relaxed_in": "r²SCAN", "starting_structure": "a guess, made by putting other elements into another crystal's structure, and relaxing or resizing it with learned potentials"}, "ground_state": {"method": "r²SCAN", "program": "our DFT code", "energy_above_hull_meV_per_atom": 33, "magnetic_order": "none"}, "notes_on_the_results": {"notes": ["The remaining notes are on the crystal's structure and ground state.", "The crystal lies 33 meV per atom above another structure of this formula, a measured one (COD 9009627) in space group I4_1/a."]}, "run_times": {"this_property": ["Our DFT code, r²SCAN single point with density of states, 2 runs (12 atoms, 5×5×5 k-mesh, 1,210-point k-mesh for the density of states): 19 s each on 16 vCPUs (AMD EPYC).", "Of these, the runs added for the analysis of the shells (methods run: r²SCAN) used 5.1 vCPU-minutes.", "Of these, the runs added for the analysis of the band edges (methods run: r²SCAN) used 5.1 vCPU-minutes.", "A calculation may also rest on runs that weren't added for it."]}}